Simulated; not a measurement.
{"formula": "Ca2Zn4InGe3", "space_group": "P-4m2", "property": "relaxed structure and formation energy", "method": {"name": "r²SCAN", "program": "dft", "known_error": "On alloys and other crystals with few anions or none in our tests, it missed measured formation enthalpies by 0.05 eV per atom and volumes by 1.5% on average. Its competing phases and elements may have used any of our builds. Put on one zero, their energies agreed within 0.13 meV per atom in nine of ten, but about one magnetic run in fifty ended in another state."}, "notes": ["A learned potential took the relaxation's first steps, and DFT finished it. No distortion of lower symmetry was looked for, except any that an order of spins or orbitals brings, so the crystal may be unstable against one.", "The hull is built from a list of measured and predicted phases of these elements, in the same method. Most of those were relaxed by a learned potential and then loosely by DFT, which in a few left the potential's cell as it was.", "The states at the Fermi level are averaged over about 0.1 eV.", "A label such as Zn1 counts that element's sites, in the structure's order.", "Our list of phases has no other structure of this formula, so none was compared."], "values": {"formation_energy_eV_per_atom": -0.376, "energy_above_hull_meV_per_atom": 19, "cohesive_energy_eV_per_atom": 2.78, "band_gap_eV": 0.0, "states_at_fermi_level_per_eV_per_atom": 0.2, "unenhanced_sommerfeld_coefficient_mJ_per_K2_per_mol_of_atoms": 0.46, "density_g_per_cm3": 5.64, "volume_Å3_per_atom": 19.84, "magnetic_order": "none", "dimensions_of_bonding": 3, "is_polar": false, "nearest_neighbours_Å": {"Zn–Ge": 2.41, "Zn–In": 2.67, "Ca–Ge": 3.23}, "neighbours": {"Ca": "6 Ge (4 at 3.23 and 2 at 3.57 Å), 8 Zn (4 at 3.27 and 4 at 3.36 Å) and 2 In at 3.57 Å [1 more Ge at 4.05 Å]", "Zn1 and Zn2": "4 Ge at 2.58 Å, 4 Zn at 3.01 Å and 4 Ca at 3.36 Å", "Zn3": "3 Ge (1 at 2.41 and 2 at 2.67 Å), 2 In at 2.67 Å and 4 Ca at 3.27 Å", "In": "4 Zn at 2.67 Å, 4 Ge at 3.01 Å and 4 Ca at 3.57 Å [distorted cuboctahedron]", "Ge1": "4 Zn at 2.67 Å, 4 In at 3.01 Å and 4 Ca at 3.57 Å [distorted cuboctahedron]", "Ge2": "5 Zn (1 at 2.41 and 4 at 2.58 Å) and 4 Ca at 3.23 Å"}, "lowest_mixture_of_other_formulas": [{"formula": "Ca2Zn6Ge3", "space_group": "P-62m", "share_of_atoms": 0.688, "formation_energy_eV_per_atom": -0.373, "structure_is_from": "OQMD"}, {"formula": "CaIn2Ge2", "space_group": "P-3m1", "share_of_atoms": 0.219, "formation_energy_eV_per_atom": -0.368, "structure_is_by_analogy": true}, {"formula": "CaZnGe", "space_group": "P6_3/mmc", "share_of_atoms": 0.075, "formation_energy_eV_per_atom": -0.624, "structure_is_from": "the Materials Project"}, {"formula": "CaIn2", "space_group": "P6_3/mmc", "share_of_atoms": 0.019, "formation_energy_eV_per_atom": -0.594, "structure_is_from": "the Materials Project"}], "energy_above_that_mixture_meV_per_atom": 19}, "structure": {"cell": {"a": 4.263, "c": 10.92}, "sites": [["Ca", "2g", 0, 0.5, 0.2378], ["Zn", "1a", 0, 0, 0], ["Zn", "1b", 0.5, 0.5, 0], ["Zn", "2g", 0, 0.5, 0.6466], ["In", "1c", 0.5, 0.5, 0.5], ["Ge", "1d", 0, 0, 0.5], ["Ge", "2g", 0, 0.5, 0.8673]], "relaxed_in": "r²SCAN", "before_relaxation": {"source": "a calculated one from the Alexandria database", "space_group": "P-4m2", "cell": {"a": 4.32, "c": 10.989}, "sites": [["Ca", "2g", 0, 0.5, 0.2406], ["Zn", "1a", 0, 0, 0], ["Zn", "1b", 0.5, 0.5, 0], ["Zn", "2g", 0, 0.5, 0.6454], ["In", "1c", 0.5, 0.5, 0.5], ["Ge", "1d", 0, 0, 0.5], ["Ge", "2g", 0, 0.5, 0.8675]]}}, "notes_on_the_results": {"notes": ["The formation energy is relative to fcc Ca, hcp Zn, tetragonal In and diamond Ge.", "No lower state came from starting with parallel spins."]}, "run_times": {"relaxation_and_ground_state": ["The learned potential PET-MAD, first guess at the structure, which DFT may not use (10 atoms): 48 s on 4 vCPUs (AMD EPYC).", "r²SCAN single point, 5 runs (10 atoms): from 10 s (192 k-points, light settings) to 22 s (192 k-points, spin-polarised, light settings) on 4 vCPUs (AMD EPYC), summing to 81 s.", "r²SCAN relaxation, 2 runs (10 atoms): 8 s (196 k-points, 5 steps) and 12 s (432 k-points, 4 steps) on 16 vCPUs (AMD EPYC).", "r²SCAN single point with band energies (10 atoms, 256 k-points, bands at 121 k-points): 16 s on 16 vCPUs (AMD EPYC).", "Together these used 18 vCPU-minutes."]}}